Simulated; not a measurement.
{"formula": "YMn2C2", "space_group": "Fddd", "property": "optical response and colour of a metal", "method": {"name": "r²SCAN", "program": "dft", "known_error": "In our tests on 21 metals, its reflectance near 633 nm missed the measured one by 4 percentage points in the median, but by 19 to 28 in copper, TiN and AuAl₂, and in an earlier test by 38 in VN."}, "notes": ["The spectrum is that of independent particles, without local fields or spin–orbit coupling. The free electrons' damping isn't calculated, but taken as 0.1 eV. The transitions between bands are smeared by 0.1 eV, and their lifetimes, which would smooth peaks and dips, are left out.", "A reflectance is a flat surface's at normal incidence, and the colour is that of its mirror reflection in daylight. They and ε are means over polarisations. The film is free-standing and has that mean ε, and the sunlight is AM1.5G. The sphere is far smaller than the wavelength, and a value for a range is a mean over photon energy.", "These are the figures of the magnetic order that is given, and can change much with that order. The plasma energy and colour can be far off if the moments are false.", "The lowest plasmon is taken as the first energy at which ε₁ rises through zero with an ε₂ under 2, or under 5 if that zero is sharp. The strongest peak of energy loss can lie far higher. Over 8 eV ε₁ often grazes zero, so the plasmon can be many eV wide, and another zero could have counted. Its energy hasn't been tested against measurement.", "The remaining notes are on the crystal's structure and ground state.", "r²SCAN can give a metal moments that are too large, or that the real one lacks, and can choose the wrong order."], "values": {"unscreened_plasma_energy_of_free_electrons_eV": 2.06, "least_unscreened_plasma_energy_over_polarisations_eV": 1.92, "polarisation_of_plasmon_and_onset": "along a", "lowest_plasmon_eV": 11.47, "interband_onset_eV": null, "reflectance_percent": {"450 nm": 41, "550 nm": 45, "633 nm": 49, "650 nm": 50}, "permittivity_at_633_nm": {"ε1": 1.8, "ε2": 17}, "interband_ε2": {"0.5 eV": 76, "0.75 eV": 32, "1 eV": 21, "1.25 eV": 24, "1.5 eV": 19, "2 eV": 16, "3 eV": 13, "5 eV": 9.4}, "colour_CIELAB": {"L*": 73, "a*": 3, "b*": 4, "C*": 5}, "sunlight_absorbed_by_an_opaque_piece_percent": 50, "daylight_through_a_10_nm_film_percent": 31, "width_of_hyperbolic_range_eV": 0.0, "absorption_of_a_small_sphere_in_water_um2_per_um3": {"400 to 700 nm": 16, "700 to 1350 nm": 6.0}, "mean_interband_ε2_from_800_to_2500_nm": 30}, "structure": {"origin_choice": 2, "cell": {"a": 6.29, "b": 8.584, "c": 8.828}, "sites": [["Y", "8a", 0.125, 0.125, 0.125], ["Mn", "16g", 0.125, 0.125, 0.49], ["C", "16f", 0.125, 0.426, 0.125]], "relaxed_in": "r²SCAN", "starting_structure": "a calculated one from the Open Quantum Materials Database"}, "ground_state": {"method": "r²SCAN", "program": "dft", "energy_above_hull_meV_per_atom": 69, "magnetic_order": "antiferromagnetic"}, "notes_on_the_results": {"notes": ["The free electrons' plasma energy is 2.06 eV (2.2 along a, 1.9 along b and 2.1 along c). The plasmon is given for light polarised along a, where the crystal conducts best. That polarisation's ε₁ first rises through zero at 0.26 eV, but with an ε₂ of 91 that is too damped to count as a plasmon. The lowest zero that is sharp, or has little loss, is the plasmon at 11.47 eV.", "For light polarised along a, the ε₂ of the transitions between bands is already over 1 at 0.3 eV, the lowest energy that is looked at, so no onset is given. A clear window, in which it stays under 1 just above the plasmon, is looked for only where the plasmon lies under 5 eV.", "At 633 nm, by axis, ε is 4.5 + 16i along a, −0.51 + 20i along b and 1.4 + 15i along c. Depending on the polarisation, it reflects 46% along a, 54% along b and 47% along c, a contrast of 8 points.", "The absorption of a small sphere of it in water has no strong, clear peak between 0.5 and 5 eV, but rises to 45 μm² per μm³ by 5 eV. The sphere's plasmon needs ε₁ near −3.5 and a small ε₂.", "From 5.27 eV to 6.28 eV, ε₁ is negative for one polarisation and positive for another, and that is the widest of several such stretches. But to count as hyperbolic it has to be larger in size than ε₂ in both, and no such range is 0.05 eV wide. Within that stretch it comes nearest at 5.84 eV, where ε is −1.9 + 9.1i along a, 1.8 + 8.4i along b and 1.1 + 7.7i along c."]}, "run_times": {"this_property": ["r²SCAN single point with independent-particle optics (10 atoms, 720 k-points, 69 empty bands, k·p interpolation between the k-points, spin-polarised): 31 min on 16 vCPUs (AMD EPYC)."]}}